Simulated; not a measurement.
{"formula": "NbNi4Ru", "space_group": "F-43m", "property": "relaxed structure and formation energy", "method": {"name": "r²SCAN", "program": "dft", "known_error": "On magnetic metals in our tests, it missed measured formation enthalpies by 0.08 eV per atom and volumes by 2% on average. Its competing phases and elements may have used any of our builds. Put on one zero, their energies agreed within 0.13 meV per atom in nine of ten, but about one magnetic run in fifty ended in another state."}, "notes": ["A learned potential took the relaxation's first steps, and DFT finished it. No distortion of lower symmetry was looked for, except any that an order of spins or orbitals brings, so the crystal may be unstable against one.", "The hull is built from a list of measured and predicted phases of these elements, in the same method. Most of those were relaxed by a learned potential and then loosely by DFT, which in a few left the potential's cell as it was.", "In our tests the cohesive energies of 22 transition metals missed by 0.4 eV per atom on average, and a compound carries its elements' errors in proportion.", "The states at the Fermi level are averaged over about 0.1 eV.", "The formation energy is relative to bcc Nb, ferromagnetic fcc Ni and hcp Ru.", "Our list of phases has no other structure of this formula, so none was compared.", "The calculation leaves out spin–orbit coupling, which is strong on Ru, and can change or remove the moments, and with them the order and any gap.", "r²SCAN can give a metal moments that are too large, or that the real one lacks, and can choose the wrong order."], "values": {"formation_energy_eV_per_atom": -0.161, "energy_above_hull_meV_per_atom": 27, "cohesive_energy_eV_per_atom": 5.38, "band_gap_eV": 0.0, "states_at_fermi_level_per_eV_per_atom": 1.13, "unenhanced_sommerfeld_coefficient_mJ_per_K2_per_mol_of_atoms": 2.66, "density_g_per_cm3": 9.87, "volume_Å3_per_atom": 12.03, "magnetic_order": "ferromagnetic", "kind_of_order_is_decided_in_this_method": true, "net_moment_μB_per_formula_unit": 2.17, "dimensions_of_bonding": 3, "is_polar": false, "nearest_neighbours_Å": {"Ni–Ni": 2.32, "Nb–Ni": 2.74, "Ni–Ru": 2.74}, "neighbours": {"Nb": "12 Ni at 2.74 Å and 4 Ru at 2.86 Å", "Ni": "6 Ni (3 at 2.32 and 3 at 2.35 Å), 3 Ru at 2.74 Å and 3 Nb at 2.74 Å [icosahedron]", "Ru": "12 Ni at 2.74 Å and 4 Nb at 2.86 Å"}, "lowest_mixture_of_other_formulas": [{"formula": "NbNi3", "space_group": "Pmmn", "share_of_atoms": 0.667, "formation_energy_eV_per_atom": -0.281, "structure_is_from": "the Materials Project"}, {"formula": "Ni", "share_of_atoms": 0.167}, {"formula": "Ru", "share_of_atoms": 0.167}], "energy_above_that_mixture_meV_per_atom": 27}, "structure": {"cell": {"a": 6.609}, "sites": [["Nb", "4a", 0, 0, 0], ["Ni", "16e", 0.6242, 0.6242, 0.6242], ["Ru", "4c", 0.25, 0.25, 0.25]], "relaxed_in": "r²SCAN", "before_relaxation": {"source": "a calculated one from the Alexandria database", "space_group": "F-43m", "cell": {"a": 6.672}, "sites": [["Nb", "4a", 0, 0, 0], ["Ni", "16e", 0.6243, 0.6243, 0.6243], ["Ru", "4c", 0.25, 0.25, 0.25]]}}, "run_times": {"relaxation_and_ground_state": ["The learned potential PET-OMat, first guess at the structure, which DFT may not use (6 atoms): 9 s on 4 vCPUs (AMD EPYC).", "r²SCAN single point, 10 runs: from 7 s (6 atoms, 9×9×9 k-mesh, light settings) to 47 s (12 atoms, 432 k-points, spin-polarised, light settings) on 4 vCPUs (AMD EPYC), summing to 3.0 min.", "r²SCAN single point, 5 runs (12 atoms, spin-polarised): from 10 s to 26 s (both of those: 432 k-points, light settings) on 16 vCPUs (AMD EPYC), summing to 87 s.", "r²SCAN relaxation, 2 runs (6 atoms, 8×8×8 k-mesh, spin-polarised): 16 s (5 steps) and 17 s (4 steps) on 4 vCPUs (AMD EPYC).", "r²SCAN relaxation (12 atoms, 256 k-points, spin-polarised, 4 steps): 12 s on 16 vCPUs (AMD EPYC).", "r²SCAN single point (12 atoms, 432 k-points, spin-polarised, light settings): 3.1 min on 4 vCPUs (AMD EPYC).", "r²SCAN single point with band energies (6 atoms, 12×12×12 k-mesh, bands at 108 k-points, spin-polarised): 27 s on 4 vCPUs (AMD EPYC).", "Together these used 55 vCPU-minutes."]}}